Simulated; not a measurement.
{"material": "amorphous Ta₆₇Zn₂₇Si₆ oxide", "family": "optical oxide films and glasses", "design": {"base": "Ta", "second": "Si", "second_percent": 6, "third": "Zn", "third_percent": 27, "fourth": null, "fourth_percent": 0}, "nominal_atomic_percent": {"O": 67.37, "Si": 1.96, "Ta": 21.86, "Zn": 8.81}, "method": "One cell of this glass, which learned potentials quenched from the melt and DFT then relaxed. One cell's values scatter about the glass's. Springs kept the hot anions from pairing. So fast a quench leaves more disorder than a real glass has, and the composition may really crystallise or unmix. VASP then calculated the cells in r²SCAN+rVV10 at one k-point, without spin. A cell counts as relaxed if no force is over 0.15 eV/Å. A learned potential proposes how the ions follow a strain or a field, and directions in which it slides are pinned. That can leave one cell's modulus a fifth too high. The moduli are Voigt's averages, an upper bound. Neighbours are counted within 1.32 times the cation's usual distance to its three nearest anions, and their means are over the cations. The mean bond length averages each kind of bond's median. The formation energy is from the elements' crystals and molecules, whose runs had their own cutoff and k-meshes, with no correction. The electrons' responses are plain r²SCAN's. The spectrum is of independent electrons on a finer mesh, with the empty bands raised by HSE06's shift. Tauc's line is fitted where α is 30,000 to 200,000 per cm, and no gap is given where it ends well below the cells' lowest transitions. The index is at 633 nm, from ε∞ in a finite field, with that spectrum's dispersion.", "check_against_measurements": {"summary": "Against measurements on dense films and bulk glasses of oxides and oxynitrides, this method's mean error, and its root-mean-square error in a change, were: density 1% low and 5% (45 cases); Young's modulus 18% low and 21% (29 cases); index 1% high and 3% (34 cases); dielectric constant κ 3% low and 37% (76 cases); Tauc gap 13% low and 23% (31 cases, and 1 with no value). Over amorphous materials of all sorts, they were 1% high and 2% for 50 bond lengths, and 1% high and 13% for 53 coordination numbers. No formation energy or thermal conductivity was compared.", "properties": {"density": {"bar": "met", "least_change_taken_as_resolved": "12%"}, "Young's modulus": {"bar": "missed, with an error in a change of 21% (23% among films), against a bar of 11% and 64% for predicting no change", "least_change_taken_as_resolved": "26%"}, "refractive index": {"bar": "missed, with an error in a change of 4.1% among films, against a bar of 3.5% and 19% for predicting no change", "least_change_taken_as_resolved": "7%"}, "dielectric constant κ": {"bar": "missed, with an error in a change of 37% (45% among films), against a bar of 15% and 90% for predicting no change", "least_change_taken_as_resolved": "57%"}, "Tauc gap": {"bar": "missed, with an error in a change of 23%, against a bar of 9% and 39% for predicting no change", "least_change_taken_as_resolved": "26%"}, "mean bond length": {"bar": "missed, with an error in a change of 2.7% among films, against a bar of 2% and 22% for predicting no change", "least_change_taken_as_resolved": "4%"}, "mean coordination number": {"bar": "missed, with an error in a change of 13% (15% among films), against a bar of 10% and 69% for predicting no change", "least_change_taken_as_resolved": "17%"}}}, "atoms_in_the_cell": {"O": 68, "Si": 2, "Ta": 22, "Zn": 9}, "density_g_per_cm3": 7.0, "youngs_modulus_gpa": 87.894, "mean_coordination": 5.273, "mean_bond_length_angstrom": 1.958, "formation_energy_ev_per_atom": -2.763, "static_dielectric_constant": 17.783, "refractive_index": 2.043, "tauc_gap_ev": 4.617, "bulk_modulus_gpa": 79.487, "shear_modulus_gpa": 33.402, "electronic_dielectric_constant": 4.013, "hse06_gap_between_levels_at_gamma_ev": 4.568, "failures": [], "structure_from_the_learned_potential": {"cubic_cell_side_angstrom": 11.13, "positions_angstrom": {"O": [[1.953, 5.307, 4.981], [1.066, 2.64, 8.965], [6.855, 3.401, 2.133], [2.681, 9.679, 6.814], [10.014, 1.498, 2.938], [4.828, 8.031, 8.733], [0.785, 2.722, 1.033], [5.789, 5.178, 4.623], [4.387, 10.085, 1.966], [3.724, 4.496, 3.155], [3.446, 1.248, 7.133], [0.532, 10.651, 1.792], [0.087, 0.31, 10.353], [7.532, 10.868, 9.436], [6.182, 8.289, 3.165], [5.46, 1.135, 5.683], [0.234, 9.132, 5.318], [5.292, 6.058, 10.63], [8.52, 0.818, 6.034], [2.821, 1.47, 1.808], [3.926, 6.078, 6.939], [9.229, 1.96, 8.672], [6.676, 3.079, 6.588], [4.814, 10.49, 10.194], [3.921, 7.263, 4.672], [8.06, 6.117, 10.263], [8.793, 6.937, 6.619], [7.342, 1.002, 3.4], [8.344, 7.742, 1.452], [8.087, 3.301, 4.333], [4.239, 9.948, 4.617], [10.206, 6.25, 1.036], [8.054, 9.129, 5.342], [6.811, 3.23, 10.332], [3.855, 7.196, 1.859], [9.469, 3.788, 1.978], [0.659, 8.075, 0.888], [6.455, 5.839, 1.899], [9.788, 3.526, 10.51], [0.57, 0.16, 7.303], [1.276, 7.493, 7.127], [2.653, 6.438, 9.378], [6.401, 5.856, 8.122], [5.827, 1.64, 8.806], [3.895, 3.829, 0.593], [8.326, 1.375, 0.469], [1.089, 0.167, 4.147], [9.817, 9.348, 7.438], [5.514, 10.071, 7.332], [10.043, 7.063, 8.986], [0.443, 5.137, 7.649], [0.816, 8.884, 9.156], [1.45, 5.063, 1.61], [5.457, 1.416, 0.562], [2.476, 10.249, 0.023], [4.483, 3.878, 8.733], [3.948, 3.622, 6.024], [6.547, 8.538, 10.727], [1.485, 2.847, 3.554], [2.112, 8.553, 3.214], [11.097, 2.818, 6.715], [10.204, 8.535, 2.796], [3.362, 1.618, 10.293], [9.0, 4.489, 7.975], [8.42, 6.185, 3.827], [7.636, 8.471, 8.172], [9.863, 9.088, 0.018], [0.409, 5.061, 10.066]], "Si": [[10.034, 7.896, 1.228], [8.527, 8.546, 6.714]], "Ta": [[0.791, 6.611, 8.805], [3.814, 5.303, 5.094], [0.692, 9.814, 10.894], [3.964, 0.208, 0.67], [0.607, 9.494, 3.491], [4.231, 10.768, 6.256], [4.91, 2.794, 10.41], [8.249, 2.194, 2.175], [7.755, 1.627, 9.787], [10.649, 3.696, 8.77], [0.655, 9.427, 7.157], [2.535, 3.518, 2.093], [4.423, 8.532, 3.183], [0.673, 1.29, 2.684], [6.017, 9.572, 9.204], [7.211, 4.896, 3.499], [4.541, 6.214, 8.84], [7.015, 6.908, 0.389], [5.011, 2.626, 7.252], [8.239, 6.119, 8.266], [7.275, 1.755, 5.169], [10.725, 4.475, 0.765]], "Zn": [[0.733, 4.27, 5.832], [1.426, 1.693, 10.549], [10.043, 1.149, 7.023], [1.635, 1.796, 7.324], [9.187, 8.955, 9.385], [1.973, 6.987, 1.708], [3.07, 7.773, 6.359], [8.073, 8.087, 3.726], [4.608, 5.503, 1.362]]}}, "structure_relaxed_by_dft": {"cubic_cell_side_angstrom": 11.067, "positions_angstrom": {"O": [[1.959, 5.364, 4.906], [1.073, 2.648, 8.904], [6.752, 3.309, 2.154], [2.657, 9.622, 6.777], [9.94, 1.458, 2.941], [4.751, 7.991, 8.703], [0.747, 2.684, 1.049], [5.807, 5.126, 4.618], [4.373, 10.01, 1.92], [3.74, 4.455, 3.148], [3.449, 1.245, 7.111], [0.538, 10.571, 1.795], [0.018, 0.309, 10.259], [7.54, 10.805, 9.346], [6.175, 8.224, 3.144], [5.409, 1.15, 5.639], [0.174, 9.035, 5.33], [5.275, 6.016, 10.594], [8.448, 0.719, 6.043], [2.779, 1.454, 1.806], [3.903, 6.027, 6.916], [9.218, 1.959, 8.548], [6.666, 3.059, 6.528], [4.808, 10.455, 10.12], [3.982, 7.238, 4.681], [8.039, 6.044, 10.22], [8.812, 6.949, 6.563], [7.272, 0.89, 3.383], [8.272, 7.716, 1.465], [8.093, 3.192, 4.286], [4.175, 9.94, 4.528], [10.11, 6.196, 1.06], [8.031, 9.11, 5.271], [6.814, 3.235, 10.271], [3.834, 7.154, 1.847], [9.334, 3.756, 1.972], [0.64, 8.002, 0.847], [6.462, 5.764, 1.905], [9.684, 3.445, 10.436], [0.613, 0.182, 7.227], [1.26, 7.456, 7.108], [2.639, 6.356, 9.377], [6.372, 5.869, 8.093], [5.831, 1.642, 8.761], [3.856, 3.816, 0.604], [8.284, 1.308, 0.464], [1.087, 0.139, 4.166], [9.727, 9.387, 7.451], [5.506, 10.01, 7.225], [9.977, 7.042, 8.944], [0.472, 5.117, 7.616], [0.831, 8.831, 9.125], [1.405, 5.014, 1.621], [5.448, 1.431, 0.572], [2.46, 10.216, 11.047], [4.482, 3.892, 8.695], [3.908, 3.612, 6.002], [6.572, 8.492, 10.608], [1.48, 2.824, 3.586], [2.096, 8.463, 3.243], [11.045, 2.839, 6.628], [10.137, 8.47, 2.789], [3.355, 1.631, 10.22], [8.952, 4.496, 7.893], [8.454, 6.108, 3.793], [7.558, 8.426, 8.094], [9.784, 9.053, 0.016], [0.345, 5.025, 10.029]], "Si": [[9.953, 7.845, 1.216], [8.487, 8.549, 6.665]], "Ta": [[0.774, 6.591, 8.804], [3.826, 5.275, 5.045], [0.662, 9.776, 10.861], [3.955, 0.207, 0.64], [0.586, 9.405, 3.524], [4.175, 10.709, 6.195], [4.903, 2.81, 10.379], [8.164, 2.107, 2.182], [7.768, 1.652, 9.719], [10.57, 3.669, 8.684], [0.625, 9.378, 7.162], [2.505, 3.489, 2.103], [4.415, 8.483, 3.165], [0.673, 1.264, 2.702], [5.941, 9.48, 9.084], [7.227, 4.826, 3.479], [4.506, 6.125, 8.791], [6.975, 6.856, 0.373], [5.005, 2.613, 7.207], [8.229, 6.15, 8.216], [7.241, 1.682, 5.143], [10.61, 4.422, 0.762]], "Zn": [[0.713, 4.339, 5.759], [1.399, 1.673, 10.481], [10.026, 1.162, 6.884], [1.658, 1.831, 7.259], [8.948, 9.287, 9.392], [1.944, 6.931, 1.708], [3.036, 7.715, 6.331], [8.069, 8.017, 3.686], [4.606, 5.455, 1.4]]}}, "run_times": ["melt and quench on the learned potential PET-MAD-S 1.6 (with VASP's single points, to correct its pressure), 6 runs (99 to 101 atoms): 7,165 to 11,946 s each on 4 vCPUs (AMD EPYC).", "r²SCAN+rVV10 relaxation in VASP, 6 runs (99 to 101 atoms): 848 to 3,484 s each on 16 vCPUs (AMD EPYC, Intel Xeon).", "r²SCAN response to a field in VASP, 4 runs (101 atoms): 1,487 to 3,888 s each on 16 vCPUs (AMD EPYC, Intel Xeon).", "r²SCAN+rVV10 force constants in VASP, 4 runs (101 atoms): 1,377 to 2,824 s each on 16 vCPUs (AMD EPYC, Intel Xeon).", "r²SCAN+rVV10 elastic constants in VASP, 6 runs (99 to 101 atoms): 2,060 to 3,303 s each on 16 vCPUs (AMD EPYC, Intel Xeon).", "HSE06 levels in VASP, 4 runs (101 atoms): 309 to 729 s each on 16 vCPUs (AMD EPYC, Intel Xeon).", "r²SCAN optical spectrum in VASP, 4 runs (101 atoms): 667 to 1,060 s each on 16 vCPUs (AMD EPYC, Intel Xeon)."]}